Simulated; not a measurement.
{"formula": "Tl2CuCdBr5", "space_group": "Cmc2_1", "property": "relaxed structure and formation energy", "method": {"name": "r²SCAN+rVV10", "program": "our DFT code"}, "notes": ["The values with spin–orbit coupling rest on a further run, with no atom moved. All the others leave it out. In our tests on six compounds, our DFT code and VASP differed by 0.01 eV per atom on average in the coupling's effect on the formation energy.", "The hull is built from a list of measured and predicted phases of these elements, in the same method. Most of those were relaxed by a learned potential and then loosely by DFT, which in a few left the potential's cell as it was.", "In our tests the cohesive energies of 22 transition metals missed by 0.4 eV per atom on average, and a compound carries its elements' errors in proportion.", "Without spin–orbit coupling, which lowers free atoms of Tl, Pb, Bi and Po, the cohesive energy is too high.", "A label such as Tl1 counts that element's sites, in the structure's order.", "The formation energy is relative to hcp Tl, fcc Cu, hcp Cd and solid Br₂.", "Our list of phases has no other structure of this formula, so none was compared.", "r²SCAN binds monovalent Cu in halides too weakly against divalent Cu and the metal, by 0.3 to 0.5 eV for each Cu atom in our tests against measurement. So it makes the real CuCl, CuBr and CuI unstable, and halides with less Cu too stable.", "r²SCAN+rVV10 puts Cu's and Ag's filled d levels too high, so such a compound's gap is typically 1 to 2 eV too narrow, and can close."], "structure": {"cell": {"a": 4.14, "b": 18.538, "c": 13.565}, "sites": [["Tl", "4a", 0, 0.1195, 0], ["Tl", "4a", 0, 0.1249, 0.3656], ["Cu", "4a", 0, 0.45, 0.279], ["Cd", "4a", 0, 0.1992, 0.6738], ["Br", "4a", 0, 0.0479, 0.6827], ["Br", "4a", 0, 0.3004, 0.0369], ["Br", "4a", 0, 0.308, 0.3173], ["Br", "4a", 0, 0.3464, 0.6816], ["Br", "4a", 0, 0.4957, 0.9369]], "relaxed_in": "r²SCAN+rVV10", "before_relaxation": {"source": "a calculated one from the Alexandria database", "space_group": "Cmc2_1", "cell": {"a": 4.217, "b": 19.544, "c": 13.943}, "sites": [["Tl", "4a", 0, 0.117, 0], ["Tl", "4a", 0, 0.1263, 0.3719], ["Cu", "4a", 0, 0.4414, 0.2689], ["Cd", "4a", 0, 0.207, 0.6737], ["Br", "4a", 0, 0.0627, 0.6764], ["Br", "4a", 0, 0.2921, 0.037], ["Br", "4a", 0, 0.305, 0.3146], ["Br", "4a", 0, 0.3477, 0.6841], ["Br", "4a", 0, 0.4991, 0.9184]]}}, "values": {"formation_energy_eV_per_atom": -0.848, "energy_above_hull_meV_per_atom": 20, "cohesive_energy_eV_per_atom": 2.8, "band_gap_eV": 1.64, "gap_is_direct": true, "least_direct_gap_eV": 1.64, "density_g_per_cm3": 6.28, "volume_Å3_per_atom": 28.92, "magnetic_order": "none", "formation_energy_with_spin_orbit_eV_per_atom": -0.808, "band_gap_with_spin_orbit_eV": 1.59, "least_direct_gap_with_spin_orbit_eV": 1.59, "dimensions_of_bonding": 3, "is_polar": true, "nearest_neighbours_Å": {"Cu–Br": 2.37, "Cd–Br": 2.73, "Tl–Br": 3.2}, "neighbours": {"Tl1 and Tl2": "7 Br at 3.20 to 3.50 Å [1 more Br at 3.97 to 4.05 Å]", "Cu": "4 Br (1 at 2.37, 2 at 2.45 and 1 at 2.68 Å) [CuBr₄, with angles of 97, 104, 115 and 118°]", "Cd": "6 Br at 2.73 to 2.85 Å [CdBr₆ octahedron, angles 85 to 96°]", "Br1": "2 Cu at 2.45 Å (115° apart) and 1 Cd at 2.81 Å", "Br2": "2 Cd at 2.78 Å (96° apart) and 3 Tl (1 at 3.39 and 2 at 3.41 Å)", "Br3": "1 Cu at 2.68 Å, 2 Cd at 2.85 Å and 3 Tl (1 at 3.46 and 2 at 3.50 Å)", "Br4": "1 Cd at 2.73 Å and 4 Tl (2 at 3.28 and 2 at 3.29 Å)", "Br5": "1 Cu at 2.37 Å and 4 Tl (2 at 3.20 and 2 at 3.21 Å)"}, "shortest_distances_of_other_pairs_Å": {"Cu–Cd": 3.74, "Tl–Cu": 3.86}, "lowest_mixture_of_other_formulas": [{"formula": "TlCdBr3", "space_group": "Pnma", "share_of_atoms": 0.556, "formation_energy_eV_per_atom": -1.033, "structure_is_from": "the Materials Project"}, {"formula": "Tl2CuBr3", "space_group": "Pnnm", "share_of_atoms": 0.333, "formation_energy_eV_per_atom": -0.763, "structure_is_by_analogy": true}, {"formula": "Cu3Br4", "space_group": "P-43m", "share_of_atoms": 0.097, "formation_energy_eV_per_atom": -0.405, "structure_is_from": "OQMD"}, {"formula": "Cu", "share_of_atoms": 0.014}], "energy_above_that_mixture_meV_per_atom": 20}, "notes_on_the_results": {"notes": ["DFT reaches this structure both by itself and after a learned potential has taken the relaxation's first steps. No distortion of lower symmetry was looked for, except any that an order of spins or orbitals brings, so the crystal may be unstable against one.", "Through its 7 Br, Tl1 shares faces with 2 Tl, edges with 4 Tl, 2 Cu and 3 Cd, and corners with 4 Tl and 2 Cd. Through its 7 Br, Tl2 shares faces with 2 Tl, edges with 4 Tl and 3 Cd, and corners with 4 Tl, 3 Cu and 2 Cd. Through its 4 Br, Cu shares edges with 2 Tl and 2 Cd, and corners with 3 Tl and 2 Cu (Cu–Br–Cu 115°). Through its 6 Br, Cd shares edges with 6 Tl, 2 Cu and 2 Cd, and corners with 4 Tl.", "No moments survive from a start with parallel spins.", "The band gap is direct, at Γ."], "on_the_method": {"known_error": "On compounds with a large volume per atom in our tests, it missed measured formation enthalpies by 0.06 eV per atom and volumes by 1.7% on average. Its competing phases and elements may have used any of our builds. Put on one zero, their energies agreed within 0.13 meV per atom in nine of ten, but about one magnetic run in fifty ended in another state."}}, "run_times": {"relaxation_and_ground_state": ["The learned potential PET-MAD, first guess at the structure, which DFT may not use (18 atoms): 16 s on 4 vCPUs (Intel Xeon).", "Our DFT code, r²SCAN+rVV10 single point, 3 runs (18 atoms, 20 k-points): from 28 s to 65 s (spin-polarised) on 4 vCPUs (Intel Xeon), summing to 2.5 min.", "Our DFT code, r²SCAN+rVV10 relaxation, 2 runs (18 atoms): 30 s (80 k-points, 2 steps) and 31 s (20 k-points, 9 steps) on 16 vCPUs (Intel Xeon).", "Our DFT code, r²SCAN+rVV10 relaxation (18 atoms, 10 k-points, 8 steps): 58 s on 4 vCPUs (Intel Xeon).", "Our DFT code, r²SCAN+rVV10 single point with band energies (18 atoms, 20 k-points, bands at 54 k-points): 12 s on 16 vCPUs (AMD EPYC).", "Our DFT code, r²SCAN+rVV10 single point with band energies (18 atoms, 20 k-points, bands at 5 k-points): 38 s on 4 vCPUs (Intel Xeon).", "Our DFT code, r²SCAN+rVV10+SOC single point with band energies (18 atoms, 20 k-points, bands at 9 k-points): 34 s on 16 vCPUs (Intel Xeon).", "Together these used 46 vCPU-minutes."]}}